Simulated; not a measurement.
{"material": "amorphous Si₃₉Al₃₆B₂₅ oxide", "family": "silicate glasses and oxynitrides", "design": {"base": "Si", "second": "B", "second_percent": 25, "third": "Al", "third_percent": 36, "fourth": null, "fourth_percent": 0, "nitrogen": 0}, "nominal_atomic_percent": {"Al": 13.36, "B": 9.28, "O": 62.89, "Si": 14.47}, "method": "One cell of this glass, which learned potentials quenched from the melt and DFT then relaxed. One cell's values scatter about the glass's. Springs kept the hot anions from pairing. So fast a quench leaves more disorder than a real glass has, and the composition may really crystallise or unmix. VASP then calculated the cells in r²SCAN+rVV10 at one k-point, without spin. A cell counts as relaxed if no force is over 0.15 eV/Å. A learned potential proposes how the ions follow a strain or a field, and directions in which it slides are pinned. That can leave one cell's modulus a fifth too high. The moduli are Voigt's averages, an upper bound. Neighbours are counted within 1.32 times the cation's usual distance to its three nearest anions, and their means are over the cations. The mean bond length averages each kind of bond's median. The formation energy is from the elements' crystals and molecules, whose runs had their own cutoff and k-meshes, with no correction. The electrons' responses are plain r²SCAN's. The spectrum is of independent electrons on a finer mesh, with the empty bands raised by HSE06's shift. Tauc's line is fitted where α is 30,000 to 200,000 per cm, and no gap is given where it ends well below the cells' lowest transitions. The index is at 633 nm, from ε∞ in a finite field, with that spectrum's dispersion.", "check_against_measurements": {"summary": "Against measurements on dense films and bulk glasses of oxides and oxynitrides, this method's mean error, and its root-mean-square error in a change, were: density 1% low and 5% (45 cases); Young's modulus 18% low and 21% (29 cases); index 1% high and 3% (34 cases); dielectric constant κ 3% low and 37% (76 cases); Tauc gap 13% low and 23% (31 cases, and 1 with no value). Over amorphous materials of all sorts, they were 1% high and 2% for 50 bond lengths, and 1% high and 13% for 53 coordination numbers. No formation energy or thermal conductivity was compared.", "properties": {"density": {"bar": "met", "least_change_taken_as_resolved": "12%"}, "Young's modulus": {"bar": "missed, with an error in a change of 21% (23% among films), against a bar of 11% and 64% for predicting no change", "least_change_taken_as_resolved": "26%"}, "refractive index": {"bar": "missed, with an error in a change of 4.1% among films, against a bar of 3.5% and 19% for predicting no change", "least_change_taken_as_resolved": "7%"}, "dielectric constant κ": {"bar": "missed, with an error in a change of 37% (45% among films), against a bar of 15% and 90% for predicting no change", "least_change_taken_as_resolved": "57%"}, "Tauc gap": {"bar": "missed, with an error in a change of 23%, against a bar of 9% and 39% for predicting no change", "least_change_taken_as_resolved": "26%"}, "mean bond length": {"bar": "missed, with an error in a change of 2.7% among films, against a bar of 2% and 22% for predicting no change", "least_change_taken_as_resolved": "4%"}, "mean coordination number": {"bar": "missed, with an error in a change of 13% (15% among films), against a bar of 10% and 69% for predicting no change", "least_change_taken_as_resolved": "17%"}}}, "atoms_in_the_cell": {"Al": 13, "B": 9, "O": 63, "Si": 15}, "density_g_per_cm3": 2.296, "youngs_modulus_gpa": 55.359, "mean_coordination": 3.811, "mean_bond_length_angstrom": 1.634, "formation_energy_ev_per_atom": -2.896, "bulk_modulus_gpa": 41.446, "shear_modulus_gpa": 21.669, "failures": [], "structure_from_the_learned_potential": {"cubic_cell_side_angstrom": 11.088, "positions_angstrom": {"Al": [[10.954, 8.961, 7.796], [9.78, 6.362, 8.05], [9.14, 6.635, 2.562], [5.225, 0.691, 6.14], [4.761, 5.235, 0.074], [2.226, 10.926, 8.499], [4.497, 9.135, 1.862], [6.689, 1.546, 8.312], [6.455, 7.526, 2.733], [0.035, 10.309, 5.469], [4.932, 8.236, 4.875], [5.09, 9.459, 7.896], [4.573, 5.081, 4.102]], "B": [[8.776, 1.111, 9.823], [0.581, 6.012, 3.47], [0.068, 10.942, 1.596], [2.133, 5.216, 5.466], [0.223, 2.414, 1.934], [2.721, 5.238, 10.231], [6.933, 4.847, 1.824], [4.342, 1.336, 9.595], [9.45, 5.661, 10.926]], "O": [[0.269, 7.085, 7.947], [1.255, 3.289, 1.959], [8.331, 8.233, 2.836], [3.304, 0.613, 9.633], [1.154, 6.4, 2.266], [3.227, 9.784, 7.559], [7.475, 8.359, 10.263], [7.473, 5.974, 2.474], [3.67, 4.314, 10.13], [7.805, 0.459, 9.175], [1.506, 5.087, 6.719], [5.738, 8.056, 1.039], [7.859, 2.909, 8.369], [5.648, 4.932, 1.486], [7.969, 10.809, 2.985], [10.006, 9.05, 10.453], [5.701, 6.324, 10.201], [5.509, 8.975, 3.316], [9.831, 9.631, 4.578], [6.097, 10.999, 4.891], [7.697, 3.782, 1.514], [5.399, 6.686, 3.998], [3.092, 8.157, 1.912], [1.004, 9.62, 9.12], [6.157, 2.167, 6.519], [1.171, 1.036, 7.9], [5.378, 2.037, 9.504], [4.344, 10.647, 1.064], [0.795, 10.59, 0.472], [3.555, 2.125, 1.635], [3.408, 0.144, 3.377], [1.286, 5.337, 4.4], [9.384, 4.339, 10.702], [1.748, 5.559, 9.348], [8.107, 3.844, 5.906], [1.177, 7.932, 0.11], [5.785, 1.135, 2.558], [3.199, 8.519, 5.071], [9.679, 4.776, 7.62], [2.979, 6.075, 0.29], [5.073, 8.834, 9.525], [9.995, 2.207, 7.001], [9.627, 6.353, 0.941], [3.454, 5.275, 5.425], [5.466, 8.535, 6.497], [9.253, 8.195, 8.104], [10.273, 10.0, 2.056], [8.551, 1.81, 11.002], [9.278, 6.493, 9.766], [3.506, 4.535, 2.794], [1.176, 0.284, 4.842], [5.615, 0.051, 7.737], [5.803, 3.925, 4.499], [10.073, 2.93, 1.752], [10.363, 6.304, 3.691], [2.738, 7.309, 7.482], [2.505, 2.464, 4.086], [10.359, 10.609, 7.125], [7.564, 1.97, 4.258], [0.336, 1.057, 2.151], [10.101, 1.029, 9.393], [3.533, 0.879, 5.917], [0.986, 9.007, 6.371]], "Si": [[2.747, 3.155, 2.63], [2.614, 8.626, 6.528], [4.275, 0.76, 2.122], [1.66, 6.178, 7.859], [5.923, 7.88, 10.475], [6.864, 3.039, 5.266], [8.893, 3.418, 7.264], [2.627, 0.926, 4.593], [2.09, 7.16, 1.23], [8.918, 8.143, 9.735], [9.094, 9.698, 3.162], [10.659, 1.02, 7.868], [8.919, 3.164, 0.674], [6.837, 0.645, 3.68], [0.514, 9.284, 10.677]]}}, "structure_relaxed_by_dft": {"cubic_cell_side_angstrom": 11.073, "positions_angstrom": {"Al": [[10.929, 8.952, 7.785], [9.742, 6.364, 8.041], [9.116, 6.625, 2.552], [5.218, 0.689, 6.143], [4.748, 5.226, 0.065], [2.224, 10.919, 8.476], [4.494, 9.13, 1.863], [6.684, 1.537, 8.313], [6.447, 7.518, 2.731], [0.036, 10.289, 5.46], [4.931, 8.227, 4.872], [5.068, 9.447, 7.892], [4.572, 5.083, 4.114]], "B": [[8.771, 1.095, 9.812], [0.578, 6.0, 3.451], [0.088, 10.924, 1.596], [2.125, 5.203, 5.456], [0.236, 2.417, 1.928], [2.71, 5.211, 10.206], [6.921, 4.823, 1.829], [4.343, 1.332, 9.601], [9.412, 5.652, 10.907]], "O": [[0.252, 7.085, 7.948], [1.269, 3.297, 1.951], [8.313, 8.225, 2.825], [3.293, 0.626, 9.611], [1.145, 6.391, 2.241], [3.221, 9.766, 7.544], [7.452, 8.366, 10.258], [7.453, 5.966, 2.469], [3.662, 4.282, 10.117], [7.804, 0.44, 9.151], [1.478, 5.081, 6.704], [5.721, 8.035, 1.042], [7.843, 2.908, 8.378], [5.645, 4.901, 1.459], [7.974, 10.807, 2.98], [9.999, 9.035, 10.436], [5.699, 6.31, 10.178], [5.503, 8.97, 3.315], [9.823, 9.6, 4.57], [6.094, 10.996, 4.89], [7.696, 3.755, 1.553], [5.4, 6.68, 4.002], [3.09, 8.154, 1.902], [1.004, 9.616, 9.094], [6.157, 2.159, 6.518], [1.173, 1.039, 7.866], [5.39, 2.021, 9.527], [4.356, 10.642, 1.056], [0.817, 10.562, 0.472], [3.566, 2.14, 1.631], [3.404, 0.152, 3.364], [1.299, 5.331, 4.373], [9.329, 4.33, 10.68], [1.731, 5.539, 9.335], [8.091, 3.853, 5.918], [1.191, 7.91, 0.082], [5.788, 1.146, 2.56], [3.199, 8.496, 5.06], [9.675, 4.772, 7.629], [2.987, 6.061, 0.282], [5.039, 8.819, 9.518], [9.964, 2.2, 6.988], [9.608, 6.342, 0.937], [3.45, 5.262, 5.432], [5.462, 8.528, 6.495], [9.222, 8.196, 8.087], [10.271, 9.98, 2.053], [8.535, 1.793, 10.99], [9.233, 6.495, 9.752], [3.514, 4.551, 2.795], [1.173, 0.281, 4.833], [5.592, 0.053, 7.744], [5.799, 3.922, 4.494], [10.077, 2.935, 1.728], [10.341, 6.291, 3.678], [2.724, 7.291, 7.474], [2.51, 2.469, 4.079], [10.34, 10.594, 7.11], [7.569, 1.976, 4.263], [0.348, 1.059, 2.144], [10.101, 1.023, 9.385], [3.532, 0.878, 5.909], [0.981, 8.99, 6.361]], "Si": [[2.753, 3.169, 2.627], [2.605, 8.605, 6.516], [4.28, 0.772, 2.116], [1.637, 6.165, 7.85], [5.905, 7.868, 10.463], [6.859, 3.041, 5.271], [8.879, 3.419, 7.273], [2.621, 0.927, 4.587], [2.095, 7.146, 1.218], [8.891, 8.151, 9.721], [9.089, 9.682, 3.152], [10.644, 1.019, 7.852], [8.898, 3.149, 0.677], [6.842, 0.652, 3.678], [0.526, 9.267, 10.65]]}}, "run_times": ["melt and quench on the learned potential PET-MAD-S 1.6 (with VASP's single points, to correct its pressure), 6 runs (97 to 100 atoms): 3,835 to 11,062 s each on 4 vCPUs (AMD EPYC, Intel Xeon).", "r²SCAN+rVV10 relaxation in VASP, 6 runs (97 to 100 atoms): 199 to 364 s each on 16 vCPUs (AMD EPYC, Intel Xeon).", "r²SCAN response to a field in VASP, 4 runs (97 atoms): 756 to 1,311 s each on 16 vCPUs (AMD EPYC, Intel Xeon).", "r²SCAN response to a field in VASP (again, by damped steps, as the Born charges had missed their sum rule), 3 runs (97 atoms): 699 to 2,319 s each on 16 vCPUs (AMD EPYC, Intel Xeon).", "r²SCAN+rVV10 force constants in VASP, 4 runs (97 atoms): 386 to 574 s each on 16 vCPUs (AMD EPYC, Intel Xeon).", "r²SCAN+rVV10 elastic constants in VASP, 6 runs (97 to 100 atoms): 607 to 1,090 s each on 16 vCPUs (AMD EPYC, Intel Xeon).", "HSE06 levels in VASP, 4 runs (97 atoms): 98 to 207 s each on 16 vCPUs (AMD EPYC).", "r²SCAN optical spectrum in VASP, 4 runs (97 atoms): 514 to 593 s each on 16 vCPUs (AMD EPYC, Intel Xeon)."]}